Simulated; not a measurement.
{"solid": "CuAl", "about": "A crystal that was tested as a rival to conductors in their atomic layer deposition. It may be unstable, or no solid at these temperatures. It was relaxed from a database's structure, with no shaking. No other forms were searched, so this needn't be the lowest or the usual one.", "method": "Plane-wave PAW DFT, with no Hubbard U or spin–orbit coupling. rev-vdW-DF2 made the structures, and the other functionals are single points on those. Each energy had a search for lower electronic states, and is extrapolated to no smearing. optB88-vdW is close kin to rev-vdW-DF2, so their agreement shows little, and RPBE has no dispersion, which leaves layered and molecular crystals strained or unbound. Every functional's thermal terms come from rev-vdW-DF2's harmonic phonons (by phonopy), at a fixed volume, with no electronic, magnetic or configurational entropy. Melting, sublimation and other changes of phase are ignored.", "lab_check": "Against 26 measured enthalpies of formation of silicides and aluminides, the mean absolute error was 0.032 eV an atom (5.9% of the mean size) in rev-vdW-DF2, 0.046 (8.6%) in r²SCAN+rVV10, 0.049 (9.1%) in optB88-vdW and 0.026 (4.8%) in RPBE. In rev-vdW-DF2, 226 differences between them of over 0.1 eV an atom (0.29 on average) were 15% off, and 100% had the right sign. So rev-vdW-DF2 met our pass mark (0.07 eV an atom and 15%, with differences under 50% off and 85% right in sign). Other solids weren't checked.", "formation_in_eV_an_atom": {"from": "solid Cu and solid Al", "static_energy": {"rev-vdW-DF2": -0.222, "r²SCAN+rVV10": -0.236, "optB88-vdW": -0.226, "RPBE": -0.211}, "agreement_on_that": "The methods agree on the sign, and range over 0.02 eV an atom, or 11% of their mean.", "enthalpy_at_298_K": {"rev-vdW-DF2": -0.22, "r²SCAN+rVV10": -0.234, "optB88-vdW": -0.225, "RPBE": -0.21}, "free_energy_at_200_°C": {"rev-vdW-DF2": -0.215, "r²SCAN+rVV10": -0.229, "optB88-vdW": -0.219, "RPBE": -0.204}, "free_energy_at_300_°C": {"rev-vdW-DF2": -0.213, "r²SCAN+rVV10": -0.228, "optB88-vdW": -0.218, "RPBE": -0.203}, "free_energy_at_400_°C": {"rev-vdW-DF2": -0.212, "r²SCAN+rVV10": -0.226, "optB88-vdW": -0.217, "RPBE": -0.201}}, "in_rev-vdW-DF2": {"space_group": "C2/m (12)", "volume_in_Å³_an_atom": 13.97, "shortest_distances_in_Å": {"Al–Al": 2.874, "Al–Cu": 2.394, "Cu–Cu": 2.555}, "structure": {"cell": {"a_Å": 4.085, "b_Å": 6.368, "c_Å": 6.371, "alpha": 65.737, "beta": 108.7, "gamma": 108.708}, "fractional_positions": "Al 0.5000 0.5000 0.5000; Al 0.8446 0.1500 0.5392; Al 0.1554 0.8500 0.4608; Al 0.6219 0.2392 0.0047; Al 0.3781 0.7608 0.9953; Cu 0.0000 0.0000 0.0000; Cu 0.7419 0.7259 0.7578; Cu 0.2581 0.2741 0.2422; Cu 0.8907 0.5541 0.2272; Cu 0.1093 0.4459 0.7728"}, "phonons": {"atoms_in_the_supercell": 40, "highest_in_cm⁻¹_with_no_LO–TO_splitting": 381, "zero_point_energy_in_eV_an_atom": 0.037, "entropy_at_298_K_in_J/K_a_mole_of_formula_units": 58.4}}, "run_times": ["rev-vdW-DF2 relaxation of a crystal (10 atoms): 26 s on 16 vCPUs (AMD EPYC).", "rev-vdW-DF2 single point, with a search for lower electronic states (10 atoms): 49 s on 16 vCPUs (AMD EPYC).", "r²SCAN+rVV10 single point, with a search for lower electronic states (10 atoms): 71 s on 16 vCPUs (AMD EPYC).", "optB88-vdW single point, with a search for lower electronic states (10 atoms): 46 s on 16 vCPUs (AMD EPYC).", "RPBE single point, with a search for lower electronic states (10 atoms): 50 s on 16 vCPUs (AMD EPYC).", "rev-vdW-DF2 forces for phonopy's finite displacements, in the DFT code (40 atoms): 175 s on 16 vCPUs (AMD EPYC)."]}